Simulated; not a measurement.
{"property": "core-level binding energies and their shifts (XPS)", "surface": "aminated monoclinic HfO₂(001), with 3.8 bridging NH₂ and 3.8 bridging OH per nm²", "species": "Hacac (acetylacetone (enol)), adsorbed whole. 1 of its O is bonded to 1 Hf of the surface. It donates 1 hydrogen bond.", "structure_from": "r²SCAN+rVV10 in our DFT code relaxed it, after a search with a learned potential. It's the lowest structure found in which the adsorbate stays whole, but the search also met a lower product of a reaction. In that functional it lies at -0.82 eV from the clean slab and the free adsorbate.", "series": ["Core levels after adsorption of Hacac on monoclinic HfO₂(001), changing how the surface is ended"], "slab": "The slab was cut from the bulk crystal, with 4 trilayers, of which the lowest is held. NH₃ was split on it, at places that were sought with the learned potential PET-MAD and ranked in r²SCAN+rVV10. Its back has the same ending, which is held too. Here its cell has 32 H, 8 N, 66 O, 32 Hf and 5 C in all, on 1.06 nm², which makes 0.95 of the added species per nm². The clean face is metastable, as a rearranged form of a slab of 128 atoms lies about 0.5 eV lower in r²SCAN+rVV10.", "definition": "A binding energy is the energy that takes one electron out of that atom's core shell, with the other electrons relaxed and the nuclei held, as in the main line of an X-ray photoelectron spectrum (XPS). It counts from the clean face's vacuum level, with the substrate's own lines held where they are on the clean face, as spectra are aligned in practice. A measured spectrum counts from the sample's Fermi level, and so lies several eV lower, so it's the distances between the lines here, the substrate's included, that compare with one. A shift is this line less the other, so that a positive one is a higher binding energy. Its initial-state part is the change in the depth of the shell's Kohn–Sham level without a hole, and its final-state part is the rest, which is negative where the hole is better screened. Satellites, multiplets and vibrations are left out.", "method": "Plane-wave PAW DFT in VASP 6.6.1, in r²SCAN, HSE06 and PBEsol, all on that one structure, with a cutoff of 450 eV, real-space projectors, Gaussian smearing of 0.05 eV, the Γ point, and the Coulomb kernel cut off across the vacuum. The PAW files are H, N_GW, O, Hf_sv_GW and C. Each energy is the difference of two self-consistent total energies, with and without the hole (ΔSCF). The hole is spherical and has no spin, and the rest of the core is frozen. The runs have no spin. The electron leaves the slab. Our own classical correction turns the thin slab, with a hole in every cell, into a thick solid with one hole. It treats the hole as a charge in a layered dielectric (after Komsa and Pasquarello, Phys. Rev. Lett. 110, 095505, 2013), whose permittivity is the slab's own answer to a field in r²SCAN. With a hole the bands' fillings are held, with few or no empty bands, so VASP's warnings of too few bands and of their order are expected. The energy is minimised until a step gains under 3 meV, or for at most 16 steps (twice, if those still gain over 30), in PBEsol from the ground state's orbitals, and then in each other functional from the last one's. That aims at the state which grows out of the ground state, though where the hole pulls an empty level down, electrons can drift into it. Charges are Bader's, from critic2, and count the hole's own. They're only a rough guide to a shift, since a hole makes its atom's basin swell, and the border between two atoms of one element moves easily. So a species' gain of Bader electrons overstates what the hole draws from the slab, most of all where its atom is bonded to the surface. A bond here is a distance within about 0.4 Å of the sum of two covalent radii.", "scale": "The calculation gives only differences, so each functional is made to match one measured line of each element, which no shift depends on: O 1s at 539.9 eV in H2O gas (as given by Ozaki et al., 2016); C 1s at 290.84 eV in CH4 gas (as given by Wang and Chong, 2025); Hf 4f7/2 at 14.2 eV from the Fermi level in hafnium (as given by the X-Ray Data Booklet), with HSE06 made to match r²SCAN on HfCl4 gas instead. ", "known_errors": "Our lab check was on OH, water and small molecules on oxides, half of them on TiO₂. r²SCAN missed 14 measured shifts between two lines of one element in one sample by 0.30 eV on average, or 11% of their mean size (HSE06 by 0.31 eV and PBEsol by 0.29 eV), and by 1.1 at most, and had the right sign in 14 of the 14 of 0.2 eV or more. It missed 4 distances between lines of unlike elements by 0.34 eV on average, or 0.16% (HSE06 by 0.26 eV and PBEsol by 0.53 eV), and by 0.5 at most. That met our own marks. It had no case like this one, with such a species on this sort of substrate, so these values' errors may be larger. A transition metal's own line in a compound is less sure: r²SCAN missed 6 measured shifts of Ti, Cr, Fe and Co between gases by 0.45 eV on average, or 18% (HSE06 by 0.30 eV). The scale of Hf is set in a metallic crystal, and carries over to other materials less well. On such scales r²SCAN's binding energies of gases were off from measurements by -0.1 to +0.1 eV for Sn, -1.2 to -0.3 eV for Ti, -1.1 to -0.3 eV for Cr, +0.3 to +0.4 eV for Fe and +0.2 to +0.9 eV for Co (at most 0.3%), and no other element was tested. A distance between such a line and another element's has that error too, and shifts between like compounds should be surer. On the molecules by which we chose the PAW files, r²SCAN's shifts differed on average from those of all-electron PySCF, whose whole core relaxes, by 0.03 eV for O (2%; 8 molecules; 0.05 eV in the final-state part alone), 0.05 eV for C (1%; 10 molecules; 0.03 eV in the final-state part alone) and 0.04 eV for Hf (2%; 3 molecules; 0.25 eV in the final-state part alone). In tests on a few insulators and semiconductors, a line moved by 0.03 eV on average and 0.16 at most with the holes twice as far apart, at the same coverage (21 holes, in PBEsol); by 0.03 eV on average and 0.10 at most with a thicker slab (9 holes, in PBEsol); by 0.01 eV on average and 0.08 at most with a finer k-mesh (15 holes, in PBEsol); by 0.03 eV on average and 0.13 at most with a cutoff of 600 eV and exact projectors (9 holes, in r²SCAN). Between our thin slabs of one compound, the distance of the substrate's own lines from each other varies by up to about 0.4 eV (0.7 in SrTiO₃). No shift of a surface species from a free molecule was checked against measurements, and such a one also has the error of the face's vacuum level. The lines are for this coverage, and include the field of the species in the other cells. In three PBEsol tests outside metals, a quarter of the coverage moved a line by 0.14 to 0.37 eV, or 14 to 27% of the species' change to the vacuum level. A line also depends on its structure: bonds 0.02 Å shorter moved one molecule's Hf 4f by 0.22 eV.", "substrate": {"about": "Its own lines are of a hole on one atom near the clean slab's middle, which is only 5 Å under its outermost atoms, moved by their initial-state shifts to the mean of that element's atoms there.", "binding_energy_eV": {"Hf 4f7/2": {"r²SCAN": 20.8, "HSE06": 20.77, "PBEsol": 20.41}, "O 1s": {"r²SCAN": 534.71, "HSE06": 534.7, "PBEsol": 534.81}}, "standard_deviation_of_those_atoms'_levels_in_r²SCAN_eV": {"Hf": 0.02, "O": 0.16}, "electronic_permittivity_in_the_slab's_middle_in_r²SCAN": 4.3, "change_of_the_vacuum_level_from_the_clean_face's_in_r²SCAN_eV": -0.95}, "lines": [{"line": "O 1s", "atom": "O1", "which_is": "O in Hacac, bonded to C, and to Hf of the surface", "atoms_like_it_with_itself": 1, "bond_lengths_ang": {"C": [1.25], "surface Hf": [2.47]}, "hydrogen_bonds": ["accepted from O, 1.76 Å from the H"], "height_over_the_clean_face's_outermost_heavy_atom_ang": 1.0, "binding_energy_eV": {"r²SCAN": 536.86, "HSE06": 536.85, "PBEsol": 536.87}, "shifts": [{"from": "the substrate's own line", "eV": {"r²SCAN": 2.15, "HSE06": 2.15, "PBEsol": 2.06}, "initial-state_part_in_r²SCAN_eV": 1.41, "final-state_part_in_r²SCAN_eV": 0.74}, {"from": "free Hacac's O bonded to C", "eV": {"r²SCAN": -0.35, "HSE06": -0.34, "PBEsol": -0.46}, "initial-state_part_in_r²SCAN_eV": 0.95, "final-state_part_in_r²SCAN_eV": -1.3}], "in_r²SCAN": {"bader_charge_without_and_with_the_hole_e": [-1.24, -0.75], "species'_gain_of_bader_electrons_with_the_hole": 0.13, "correction_for_the_hole's_images_already_included_eV": 3.52}}, {"line": "C 1s", "atom": "C2", "which_is": "C in Hacac, bonded to O and 2 C", "atoms_like_it_with_itself": 2, "bond_lengths_ang": {"O": [1.32], "C": [1.37, 1.48]}, "height_over_the_clean_face's_outermost_heavy_atom_ang": 2.7, "doubt": "Its energy was slow to settle, probably as electrons drifted into a level that the hole pulls down. So every functional's value may include some or all of that transfer, and a measured line may be split, or lie higher. ", "binding_energy_eV": {"r²SCAN": 292.31, "PBEsol": 292.26}, "shifts": [{"from": "free Hacac's C bonded to O and 2 C (the mean of 2 such atoms, at 292.87 eV in r²SCAN)", "eV": {"r²SCAN": -0.56, "PBEsol": -0.6}, "initial-state_part_in_r²SCAN_eV": 0.9, "final-state_part_in_r²SCAN_eV": -1.46}], "in_r²SCAN": {"bader_charge_without_and_with_the_hole_e": [0.49, -0.51], "species'_gain_of_bader_electrons_with_the_hole": 0.29, "correction_for_the_hole's_images_already_included_eV": 3.56}}, {"line": "O 1s", "atom": "O3", "which_is": "O in Hacac, bonded to H and C", "atoms_like_it_with_itself": 1, "bond_lengths_ang": {"H": [0.99], "C": [1.32]}, "hydrogen_bonds": ["donated to N, 2.26 Å from the H", "donated to O, 1.76 Å from the H"], "height_over_the_clean_face's_outermost_heavy_atom_ang": 1.9, "binding_energy_eV": {"r²SCAN": 538.64, "HSE06": 538.65, "PBEsol": 538.54}, "shifts": [{"from": "the substrate's own line", "eV": {"r²SCAN": 3.93, "HSE06": 3.95, "PBEsol": 3.72}, "initial-state_part_in_r²SCAN_eV": 2.58, "final-state_part_in_r²SCAN_eV": 1.35}, {"from": "free Hacac's O bonded to H and C", "eV": {"r²SCAN": -0.05, "HSE06": -0.02, "PBEsol": -0.18}, "initial-state_part_in_r²SCAN_eV": 1.05, "final-state_part_in_r²SCAN_eV": -1.1}], "in_r²SCAN": {"bader_charge_without_and_with_the_hole_e": [-1.24, -0.76], "species'_gain_of_bader_electrons_with_the_hole": 0.12, "correction_for_the_hole's_images_already_included_eV": 3.6}}, {"line": "C 1s", "atom": "C4", "which_is": "C in Hacac, bonded to 3 H and C", "atoms_like_it_with_itself": 1, "bond_lengths_ang": {"H": [1.09, 1.09, 1.1], "C": [1.5]}, "height_over_the_clean_face's_outermost_heavy_atom_ang": 2.1, "binding_energy_eV": {"r²SCAN": 290.27, "HSE06": 290.36, "PBEsol": 290.17}, "shifts": [{"from": "free Hacac's C bonded to 3 H and C (the one at 290.88 eV in r²SCAN, 1.50 Å from its heavy neighbour)", "eV": {"r²SCAN": -0.61, "HSE06": -0.58, "PBEsol": -0.71}, "initial-state_part_in_r²SCAN_eV": 0.56, "final-state_part_in_r²SCAN_eV": -1.17}], "in_r²SCAN": {"bader_charge_without_and_with_the_hole_e": [0.02, -1.13], "species'_gain_of_bader_electrons_with_the_hole": 0.1, "correction_for_the_hole's_images_already_included_eV": 3.62}}, {"line": "C 1s", "atom": "C5", "which_is": "C in Hacac, bonded to 3 H and C", "atoms_like_it_with_itself": 1, "bond_lengths_ang": {"H": [1.09, 1.09, 1.09], "C": [1.48]}, "height_over_the_clean_face's_outermost_heavy_atom_ang": 3.5, "binding_energy_eV": {"r²SCAN": 291.03, "HSE06": 291.09, "PBEsol": 290.92}, "shifts": [{"from": "free Hacac's C bonded to 3 H and C (the one at 291.21 eV in r²SCAN, 1.49 Å from its heavy neighbour)", "eV": {"r²SCAN": -0.18, "HSE06": -0.15, "PBEsol": -0.27}, "initial-state_part_in_r²SCAN_eV": 0.72, "final-state_part_in_r²SCAN_eV": -0.9}], "in_r²SCAN": {"bader_charge_without_and_with_the_hole_e": [0.07, -1.1], "species'_gain_of_bader_electrons_with_the_hole": 0.09, "correction_for_the_hole's_images_already_included_eV": 3.84}}, {"line": "C 1s", "atom": "C6", "which_is": "C in Hacac, bonded to H and 2 C", "atoms_like_it_with_itself": 1, "bond_lengths_ang": {"H": [1.08], "C": [1.37, 1.43]}, "height_over_the_clean_face's_outermost_heavy_atom_ang": 2.7, "binding_energy_eV": {"r²SCAN": 289.88, "HSE06": 289.95, "PBEsol": 289.89}, "shifts": [{"from": "free Hacac's C bonded to H and 2 C", "eV": {"r²SCAN": -0.26, "HSE06": -0.21, "PBEsol": -0.35}, "initial-state_part_in_r²SCAN_eV": 0.82, "final-state_part_in_r²SCAN_eV": -1.08}], "in_r²SCAN": {"bader_charge_without_and_with_the_hole_e": [0.12, -1.26], "species'_gain_of_bader_electrons_with_the_hole": 0.11, "correction_for_the_hole's_images_already_included_eV": 3.69}}, {"line": "Hf 4f7/2", "atom": "Hf7", "which_is": "surface Hf bonded to 5 O and N, and to O of the species", "atoms_like_it_with_itself": 1, "bond_lengths_ang": {"O": [1.99, 2.07, 2.1, 2.16, 2.24], "N": [2.22], "species O": [2.47]}, "height_over_the_clean_face's_outermost_heavy_atom_ang": -1.2, "binding_energy_eV": {"r²SCAN": 20.76, "HSE06": 20.74, "PBEsol": 20.38}, "shifts": [{"from": "the substrate's own line", "eV": {"r²SCAN": -0.04, "HSE06": -0.03, "PBEsol": -0.03}, "initial-state_part_in_r²SCAN_eV": -0.18, "final-state_part_in_r²SCAN_eV": 0.14}], "in_r²SCAN": {"bader_charge_without_and_with_the_hole_e": [2.62, 2.76], "correction_for_the_hole's_images_already_included_eV": 3.11}}], "agreement_of_the_functionals": {"shifts_whose_sign_they_agree_on": 7, "shifts_whose_sign_they_disagree_on": 0, "other_shifts_within_0.1_eV_of_zero_in_one_or_more": 2, "their_mean_span": "0.12 eV, or 13% of the shifts' mean size"}, "clean_face's_top_atoms'_binding_energies_in_r²SCAN_eV": ["Hf bonded to 5 O and N, 1.3 Å deep: 20.60", "O bonded to H and 2 Hf, 0.9 Å deep: 535.74", "Hf bonded to 6 O and N, 1.6 Å deep: 20.81", "O bonded to 2 Hf, 0.4 Å deep: 534.07", "O bonded to 3 Hf, 1.8 Å deep: 534.58", "O bonded to 4 Hf, 2.9 Å deep: 535.05"], "structure": {"about": "In Å, with z along the outward normal. The atoms with lines are numbered, and the rest of the species and the slab's nearest atoms follow.", "cell_ang": [[10.179, 0.0, 0.0], [0.0, 10.368, 0.0], [0.0, 0.0, 26.0]], "atoms": ["O1 0.00 0.00 0.00", "C2 1.38 -1.84 1.67", "O3 0.47 -2.42 0.91", "C4 0.98 1.88 1.08", "C5 2.16 -2.80 2.49", "C6 1.58 -0.49 1.67", "Hf7 -0.88 -0.54 -2.24", "C 0.83 0.41 0.85", "H 0.17 2.20 1.74", "H 0.88 2.44 0.16", "H 1.93 2.12 1.57", "H 2.33 -0.08 2.33", "H 2.65 -3.51 1.82", "H 2.90 -2.30 3.10", "H 1.48 -3.37 3.12", "H 0.05 -1.72 0.34", "O -2.43 0.41 -1.45", "H -1.13 -2.98 -0.71", "O 0.33 1.03 -2.83", "O -1.42 -2.01 -3.64", "H -1.03 2.25 -0.73", "O 1.01 -1.56 -1.98", "N -1.69 -2.19 -1.01", "O -1.91 0.49 -3.94", "H 2.98 3.35 -0.22", "O 0.99 3.65 -1.87", "H -2.24 -1.91 -0.20", "H 1.61 -0.85 -1.64", "H 2.95 -1.83 -0.23", "H -3.50 -0.80 -1.65", "H 1.62 4.37 -1.60", "N -1.65 3.00 -1.04", "N 3.47 3.02 -1.04", "O 2.78 0.42 -1.44", "H 4.12 -2.86 -0.72", "Hf 2.15 1.95 -2.61", "H 4.14 2.32 -0.73", "H -2.18 3.29 -0.23", "N 3.45 -2.17 -1.04", "Hf -2.97 1.96 -2.62"]}, "run_times": ["the ground state of a slab in VASP, in PBEsol and then r²SCAN and then HSE06, with its answer to a field (143 atoms): 2,534 s on 16 vCPUs (Intel Xeon).", "a core hole of a slab in VASP, in PBEsol and then r²SCAN and then HSE06, 7 runs (143 atoms): 1,458 to 2,270 s each on 16 vCPUs (AMD EPYC, Intel Xeon)."]}